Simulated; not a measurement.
{"formula": "Y2RuPdAl4", "space_group": "Amm2", "property": "plasma frequency and Fermi velocity", "method": {"name": "r²SCAN", "program": "The DFT code and BoltzTraP2 26.3.1", "known_error": "In our tests on 28 metals, its plasma frequencies missed the measured ones by 13% in the median and were mostly too high, most of all in the magnets Fe and FeSn, at 1.7 and 2.6 times the measured."}, "notes": ["BoltzTraP2 interpolated the bands from 630 irreducible k-points. The sums over the Fermi surface are at 300 K, without spin–orbit coupling. The plasma frequency is Drude's, unscreened. All electrons are taken to have one mean free path λ, which isn't calculated. Correlations that make electrons heavier are left out."], "values": {"plasma_frequency_eV": 3.6, "rms_fermi_velocity_1e5_m_per_s": 3.98, "resistivity_times_mean_free_path_1e-16_ohm_m2": 16.2, "lowest_plasma_frequency_eV": 3.13, "highest_plasma_frequency_eV": 4.29, "resistivity_times_mean_free_path_along_best_axis_1e-16_ohm_m2": 12.1, "resistivity_times_mean_free_path_along_worst_axis_1e-16_ohm_m2": 20.8}, "structure": {"cell": {"a": 7.113, "b": 4.196, "c": 10.198}, "sites": [["Y", "2a", 0, 0, 0], ["Y", "2b", 0.5, 0, 0.1294], ["Ru", "2a", 0, 0, 0.2754], ["Pd", "2b", 0.5, 0, 0.8491], ["Al", "4c", 0.1924, 0, 0.7187], ["Al", "4c", 0.304, 0, 0.4097]], "relaxed_in": "r²SCAN", "starting_structure": "a calculated one from the Open Quantum Materials Database"}, "ground_state": {"method": "r²SCAN", "program": "dft", "energy_above_hull_meV_per_atom": 56, "magnetic_order": "none"}, "notes_on_the_results": {"notes": ["The plasma frequency is 4.29 eV along b, 3.28 along c and 3.13 along a, with a root mean square of 3.60. On their own k-mesh, these sums have 0.60 states per eV and atom at the Fermi level.", "The resistivity times λ is 12.1 × 10⁻¹⁶ Ω m² along b, 18.3 along c and 20.8 along a, with a harmonic mean of 16.2."]}, "run_times": {"this_property": ["r²SCAN single point with band energies (8 atoms, 288 k-points, bands at 102 k-points): 22 s on 4 vCPUs (AMD EPYC).", "r²SCAN single point with band energies, 4 runs (8 atoms, 288 k-points): from 10 s (bands at 228 k-points) to 17 s (bands at 630 k-points) on 16 vCPUs (AMD EPYC), summing to 55 s.", "BoltzTraP2, band interpolation and Boltzmann transport, 3 runs (8 atoms, 5 bands): from 4 s (102 irreducible k-points) to 5 s (630 irreducible k-points) on 4 vCPUs (AMD EPYC), summing to 13 s.", "Together these used 17 vCPU-minutes."]}}